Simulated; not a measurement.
{"step": "CH3CHCHC* → CH2CHCHC* + H*", "face": "W(110)", "about": "Part of a network of reactions for the thermal atomic layer deposition of W on itself. The slab was cut from the crystal at rev-vdW-DF2's lattice (a = 3.172 Å), and is 6.7 Å thick, with its lowest 50% of atoms held. In rev-vdW-DF2's tests of this slab with Cl, CO and an adatom, a finer k-mesh than the energies' moved an energy of adsorption by up to 0.04 eV (2.1%), a wider cell (where the site was the same) by 0.010 eV (0.5%), and more held layers by 0.02 eV (0.8%), where the percentages are of those energies' mean size.", "method": "Plane-wave PAW DFT in our DFT code. rev-vdW-DF2 made the structures and vibrations, from starts that learned potentials proposed, and r²SCAN+rVV10, optB88-vdW and RPBE are single points on those structures. optB88-vdW is close kin to rev-vdW-DF2, so their agreement shows little, and RPBE has no dispersion, so it binds large fragments too weakly. A star marks what is adsorbed. Each fragment is alone in its cell on a clean face, where a film that grows is crowded and rough. Energies are electronic, with no zero-point energy unless they say so. The slab is W64, with its lowest 32 atoms held, in a cell of 1.14 nm² by 25 Å, with a dipole correction. Its k-mesh is 3×3 for structures and 3×3 for energies, which are extrapolated from a Gaussian smearing of 0.2 eV. Each energy had a search for lower electronic states. rev-vdW-DF2's also tested for a magnet, and the other methods have spin only where it found one. Wavenumbers are with the slab held still, so by the reduced mass the stretch of a bond to one of its atoms is too low, by up to about half where that atom is much the lighter. Reactants and products are each at their lowest found, and apart, from runs that aren't among those timed here. Atoms count as bonded within 1.22 times the sum of their covalent radii plus 0.1 Å, and hollows of different stacking aren't told apart.", "search": "The learned potential PET-MAD began 18 scans and 40 guesses with the bonds half made, and refined the lowest, which it also tried at 24 other places. Another learned potential climbed from 32 copies of the lowest tops. DFT tried 3 of the lowest paths, and a lower one may exist. Moves between sites and conformers are taken to be faster than the step. One calculator jumped between all these structures, which is the likely cause of any warning on its trajectory's energy.", "known_errors": ["Against 15 barriers of small molecules on Ru, Rh, Ir and NiAl, derived from measurements (three are those of functionals that match molecular beams, one of them RPBE), the mean absolute error was 0.41 eV (46% of the mean size) in rev-vdW-DF2, 0.50 (55%) in r²SCAN+rVV10, 0.35 (39%) in optB88-vdW and 0.16 (18%) in RPBE. On average rev-vdW-DF2 put the 7 from the gas 0.56 eV (77%) too low, the 5 splittings on the surface 0.29 eV (31%) too low and the 3 recombinations 0.28 eV (22%) too high. In rev-vdW-DF2, 29 differences between them of over 0.2 eV (0.87 on average) were 58% off, and 86% had the right sign. So rev-vdW-DF2 missed our pass mark (0.2 eV and 25%, with differences under 50% off and 85% right in sign). RPBE met it. Trends between faces are barely tested. No measured case had a halogen, a precursor or a large ligand, or was on Mo or a silicide.", "A random 162 steps were searched again on PET-MAD alone, about three times as hard and from another seed. In rev-vdW-DF2 its top was over 0.1 eV lower (about 14% of a typical barrier) in 24, and that much higher in 11. Only 10 of the lower ones were converged saddles that lead to the products, and those were at most 0.5 eV lower.", "As a test of the program alone, VASP made r²SCAN+rVV10 single points on the same structures for 1099 steps of smaller fragments without spin. Its barriers differed from our DFT code's by a mean 0.004 eV (0.6% of their mean size), and by at most 0.03."], "outcome": "The top is a saddle that was converged on DFT's forces, with a negative curvature along its mode. DFT relaxations from its two sides gave the structures before and after it. Those could stop at 0.05 eV/Å, so either may be a shelf and no true minimum.", "top_above_the_reactants_eV": {"rev-vdW-DF2": 0.48, "r²SCAN+rVV10": 0.48, "optB88-vdW": 0.56, "RPBE": 0.55, "range": "0.08 eV, 15% of their mean size (0.08 eV without RPBE)"}, "reaction_energy_eV": {"rev-vdW-DF2": -0.67, "r²SCAN+rVV10": -0.86, "optB88-vdW": -0.55, "RPBE": -0.56, "range": "0.31 eV, 47% of their mean size (0.31 eV without RPBE)", "signs": "agree"}, "rates": {"about": "By transition-state theory, at kT/h over the highest in free energy of the top and the two sides, with no tunnelling, diffusion or count of equivalent paths. Where two fragments meet, a constant is per site, and is to be multiplied by both coverages. The adsorbate's atoms vibrate harmonically on a rigid slab, with imaginary modes and those under 50 cm⁻¹ raised to that, which understates the entropy of what is loosely bound.", "°C": [200, 300, 400], "forward": {"rev-vdW-DF2_zero_point_change_to_the_top_eV": -0.15, "rev-vdW-DF2_prefactor_over_the_top_at_300_°C_per_s": "4.1e+12", "log10_rate_constant_per_s": {"rev-vdW-DF2": [9.0, 9.7, 10.1], "r²SCAN+rVV10": [9.0, 9.7, 10.2], "optB88-vdW": [8.1, 9.0, 9.6], "RPBE": [8.3, 9.1, 9.7], "range": [0.9, 0.7, 0.6], "range_without_RPBE": [0.9, 0.7, 0.6]}}, "backward": {"rev-vdW-DF2_zero_point_change_to_the_top_eV": 0.0, "rev-vdW-DF2_prefactor_over_the_top_at_300_°C_per_s": "1.6e+13", "log10_rate_constant_per_s": {"rev-vdW-DF2": [0.9, 3.1, 4.6], "r²SCAN+rVV10": [-1.2, 1.4, 3.2], "optB88-vdW": [1.3, 3.4, 4.9], "RPBE": [1.3, 3.5, 5.0], "range": [2.5, 2.1, 1.8], "range_without_RPBE": [2.5, 2.0, 1.7]}}}, "in_rev-vdW-DF2": {"apart": {"CH3CHCHC*": "C to 3 W; C to 1 W; C to 2 W; H to 1 W", "CH2CHCHC*": "C to 3 W (×2); C to 1 W; C to 2 W; H to 1 W", "H*": "H to 3 W"}, "along_the_path": {"before": {"eV_against_the_top_on_the_structures_mesh": -0.49, "parting_C6–H9_Å": 1.13, "bonded": "C to 3 W; C to 1 W; C to 2 W; H to 1 W"}, "top": {"eV_against_the_top_on_the_structures_mesh": 0.0, "parting_C6–H9_Å": 1.53, "bonded": "C to 3 W (×2); C to 1 W (×2); H to 1 W (×2)"}, "after": {"eV_against_the_top_on_the_structures_mesh": -0.91, "parting_C6–H9_Å": 2.73, "bonded": "C to 3 W (×2); C to 1 W (×2); H to 1 W; H to 3 W"}}, "at_the_top": {"bonds_to_the_slab_Å": {"C1–W(s)": [2.09, 2.16, 2.19], "C2–W(s)": [2.22], "C4–W(s)": [2.37, 2.48, 2.64], "H5–W(s)": [2.03], "C6–W(s)": [2.4], "H9–W(s)": [1.82]}, "own_bonds_Å": {"C1–C2": 1.44, "C2–H3": 1.09, "C2–C4": 1.47, "C4–H5": 1.16, "C4–C6": 1.49, "C6–H7": 1.1, "C6–H8": 1.1}, "bader_charge_e": -1.54, "bader_charges_e": {"C1": -0.89, "C2": -0.15, "H3": 0.05, "C4": -0.31, "H5": -0.03, "C6": -0.16, "H7": 0.04, "H8": 0.05, "H9": -0.13}, "work_function_eV": {"clean": 5.02, "with_it": 4.54}, "d_band_centre_of_the_bonded_atoms_when_clean_eV": 0.0, "largest_move_of_a_slab_atom_Å": 0.11, "wavenumbers_cm-1": "1130i 141 197 272 287 316 370 441 505 528 565 740 790 913 1000 1044 1091 1123 1160 1237 1304 1393 1774 2313 2970 3034 3039", "structure_Å": "C1 0.00 0.00 1.39; C2 0.14 1.21 2.16; H3 0.94 1.37 2.89; C4 -0.82 2.28 1.88; H5 -1.90 1.87 1.98; C6 -0.72 3.67 2.43; H7 -1.57 3.95 3.06; H8 0.23 3.86 2.95; H9 -1.01 4.97 1.68; W(s) -1.36 -0.91 0.09; W(s) 0.48 1.63 0.01; W(s) 1.40 -1.00 0.09; W(s) -2.36 1.71 0.01; W(s) -0.46 4.22 0.11"}}, "run_times": ["a search for a fragment's poses with the learned potential PET-MAD (73 atoms): 368 s on 16 vCPUs (Intel Xeon).", "a search for a step's saddles with the learned potential PET-MAD (73 atoms): 646 s on 16 vCPUs (Intel Xeon).", "rev-vdW-DF2 search for a saddle and its ends in our DFT code, with the learned potential PET-MAD choosing the steps (73 atoms): 1,108 s on 16 vCPUs (AMD EPYC).", "rev-vdW-DF2 relaxation of a slab in our DFT code (64 atoms): 78 s on 16 vCPUs (Intel Xeon).", "rev-vdW-DF2 single point on a slab in our DFT code, with a search for lower electronic states, 3 runs (64 to 73 atoms): 122 to 395 s each on 16 vCPUs (AMD EPYC, Intel Xeon).", "r²SCAN+rVV10 single point on a slab in our DFT code, with a search for lower electronic states, 2 runs (64 to 73 atoms): 151 to 311 s each on 16 vCPUs (AMD EPYC, Intel Xeon).", "optB88-vdW single point on a slab in our DFT code, with a search for lower electronic states, 2 runs (64 to 73 atoms): 45 to 179 s each on 16 vCPUs (AMD EPYC, Intel Xeon).", "RPBE single point on a slab in our DFT code, with a search for lower electronic states, 2 runs (64 to 73 atoms): 29 to 58 s each on 16 vCPUs (AMD EPYC, Intel Xeon).", "searches for saddles and their ends with a learned potential, and not DFT (73 atoms): 18 s on one shared H100.", "rev-vdW-DF2 force constants of an adsorbate by finite differences in our DFT code, 2 runs (73 atoms): 610 to 1,794 s each on 16 vCPUs (AMD EPYC, Intel Xeon)."]}